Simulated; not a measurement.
{"formula": "Hf3ZrRh4", "space_group": "R-3m", "property": "electric field gradients and quadrupole couplings", "method": {"name": "r²SCAN", "program": "dft", "known_error": "In our tests on 74 crystals, 83 quadrupole couplings of various elements lay typically 10% from the measured ones, and within 25% four times in five, though small ones can be far off."}, "notes": ["The gradients are for atoms at rest. Vzz is the tensor's principal value of largest size. A coupling is the size of eQVzz/h, for the isotope's tabulated quadrupole moment Q (Stone, IAEA, INDC(NDS)-0833, 2021). A site's number counts its element's sites in the structure's order.", "Spin–orbit coupling is left out, which can move the gradients at and beside Hf. In our tests it moved some heavy elements' by next to nothing, and Bi's in Bi₂Se₃ by over half."], "caution": "Some of these results are doubtful; see the notes after them.", "structure": {"cell": {"a": 4.55, "c": 23.348}, "sites": [["Hf", "3a", 0, 0, 0], ["Hf", "6c", 0, 0, 0.2485], ["Zr", "3b", 0, 0, 0.5], ["Rh", "6c", 0, 0, 0.1137], ["Rh", "6c", 0, 0, 0.3714]], "relaxed_in": "r²SCAN", "starting_structure": "a calculated one from the Alexandria database"}, "values": {"sites": {"Hf1": {"Vzz_1e21_V_per_m2": -5.95, "asymmetry": 0.0, "Vzz_axis": "along c (towards a neighbouring Rh)", "isotope": "177Hf", "quadrupole_coupling_size_MHz": 485, "highest_NQR_line_MHz": 104}, "Hf2": {"Vzz_1e21_V_per_m2": 8.29, "asymmetry": 0.0, "Vzz_axis": "along c (towards a neighbouring Rh)", "isotope": "177Hf", "quadrupole_coupling_size_MHz": 676, "highest_NQR_line_MHz": 145}, "Zr": {"Vzz_1e21_V_per_m2": -2.9, "asymmetry": 0.0, "isotope": "91Zr", "quadrupole_coupling_size_MHz": 12.3, "highest_NQR_line_MHz": 3.7}, "Rh1": {"Vzz_1e21_V_per_m2": 0.39, "asymmetry": 0.0}, "Rh2": {"Vzz_1e21_V_per_m2": -2.0, "asymmetry": 0.0}}}, "ground_state": {"method": "r²SCAN", "program": "dft", "energy_above_hull_meV_per_atom": 72, "magnetic_order": "none"}, "notes_on_the_results": {"notes": ["At Zr, Rh1 and Rh2, a coarser mesh of k-points may change the gradient by up to a quarter, or by 0.04 × 10²¹ V/m² where it is small."]}, "run_times": {"this_property": ["r²SCAN single point with electric field gradients (8 atoms, 2,916 k-points): 14 s on 16 vCPUs (AMD EPYC).", "r²SCAN single point with electric field gradients (8 atoms, 1,372 k-points): 34 s on 4 vCPUs (AMD EPYC).", "Together these used 6.0 vCPU-minutes."]}}